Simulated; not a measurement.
{"formula": "Sc3TiGa4", "space_group": "Pmma", "property": "magnetic ground state among collinear orders", "method": {"name": "r²SCAN", "program": "dft", "known_error": "On metals with no moment on V to Ni or in an f shell in our tests, it told rightly whether a magnet has a net moment or is an antiferromagnet in 4 of 7, gave moments to 7 of 18 that have no magnetic order, and made weak magnets' moments several times too large. Its competing phases and elements may have used any of our builds. Put on one zero, their energies agreed within 0.13 meV per atom in nine of ten, but about one magnetic run in fifty ended in another state."}, "notes": ["The moments are spins alone, and a site's is that within a sphere whose radius is about 0.4 of its atom's shortest bond.", "A label such as Sc1 counts that element's sites, in the structure's order.", "r²SCAN can give a metal moments that are too large, or that the real one lacks, and can choose the wrong order."], "caution": "Some of these results are doubtful; see the notes after them.", "structure": {"cell": {"a": 9.521, "b": 6.125, "c": 4.907}, "sites": [["Sc", "2a", 0, 0, 0], ["Sc", "2e", 0.25, 0, 0.3905], ["Sc", "2f", 0.25, 0.5, 0.3726], ["Ti", "2b", 0, 0.5, 0], ["Ga", "4h", 0, 0.2616, 0.5], ["Ga", "4k", 0.25, 0.2613, 0.8698]], "relaxed_in": "r²SCAN", "starting_structure": "a calculated one from the Alexandria database"}, "values": {"magnetic_order": "ferromagnetic", "kind_of_order_is_decided_in_this_method": true, "net_moment_μB_per_formula_unit": 1.28, "magnetisation_T": 0.1, "site_moments_μB": {"Sc1": -0.08, "Sc2": -0.13, "Sc3": 0.16, "Ti": 1.13}, "spin_polarisation_at_fermi_level_percent": -45, "list_of_orders": [{"order": "parallel spins", "energy_meV_per_magnetic_atom": 0}, {"order": "spins opposed in none of the Ti–Ti pairs at 4.76 Å, none at 4.91 Å and all at 6.13 Å", "energy_meV_per_magnetic_atom": 8.1}, {"order": "spins opposed in none of the Ti–Ti pairs at 4.76 Å, half at 4.91 Å and none at 6.13 Å", "energy_meV_per_magnetic_atom": 15.2}, {"order": "spins opposed in half of the Ti–Ti pairs at 4.76 Å, none at 4.91 Å and none at 6.13 Å", "energy_meV_per_magnetic_atom": 24}, {"order": "spins opposed in all of the Ti–Ti pairs at 4.76 Å, none at 4.91 Å and none at 6.13 Å", "energy_meV_per_magnetic_atom": 33}]}, "ground_state": {"method": "r²SCAN", "program": "dft", "energy_above_hull_meV_per_atom": 71}, "notes_on_the_results": {"notes": ["By their coarse meshes of k-points, the list's energies can be several meV off.", "The polarisation is averaged over about 0.1 eV, and is negative since it favours the minority spin.", "This is the lowest state found from 14 collinear starts. The list's distances and energies, per Ti, are from rougher runs with fewer k-points, on the structure relaxed from parallel spins. With the two compared states relaxed and with the full k-points, the best other state lies 4.6 meV per Ti higher. The list leaves out further states, from +25 up."]}}